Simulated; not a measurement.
{"material": "amorphous Al₆₃Sr₃₇ oxide", "family": "silicate glasses and oxynitrides", "design": {"base": "Al", "second": "Sr", "second_percent": 37, "third": null, "third_percent": 0, "fourth": null, "fourth_percent": 0, "nitrogen": 0}, "nominal_atomic_percent": {"Al": 27.21, "O": 56.8, "Sr": 15.98}, "method": "One cell of this glass, which learned potentials quenched from the melt and DFT then relaxed. One cell's values scatter about the glass's. Springs kept the hot anions from pairing. So fast a quench leaves more disorder than a real glass has, and the composition may really crystallise or unmix. VASP then calculated the cells in r²SCAN+rVV10 at one k-point, without spin. A cell counts as relaxed if no force is over 0.15 eV/Å. A learned potential proposes how the ions follow a strain or a field, and directions in which it slides are pinned. That can leave one cell's modulus a fifth too high. The moduli are Voigt's averages, an upper bound. Neighbours are counted within 1.32 times the cation's usual distance to its three nearest anions, and their means are over the cations. The mean bond length averages each kind of bond's median. The formation energy is from the elements' crystals and molecules, whose runs had their own cutoff and k-meshes, with no correction. The electrons' responses are plain r²SCAN's. The spectrum is of independent electrons on a finer mesh, with the empty bands raised by HSE06's shift. Tauc's line is fitted where α is 30,000 to 200,000 per cm, and no gap is given where it ends well below the cells' lowest transitions. The index is at 633 nm, from ε∞ in a finite field, with that spectrum's dispersion.", "check_against_measurements": {"summary": "Against measurements on dense films and bulk glasses of oxides and oxynitrides, this method's mean error, and its root-mean-square error in a change, were: density 1% low and 5% (45 cases); Young's modulus 18% low and 21% (29 cases); index 1% high and 3% (34 cases); dielectric constant κ 3% low and 37% (76 cases); Tauc gap 13% low and 23% (31 cases, and 1 with no value). Over amorphous materials of all sorts, they were 1% high and 2% for 50 bond lengths, and 1% high and 13% for 53 coordination numbers. No formation energy or thermal conductivity was compared.", "properties": {"density": {"bar": "met", "least_change_taken_as_resolved": "12%"}, "Young's modulus": {"bar": "missed, with an error in a change of 21% (23% among films), against a bar of 11% and 64% for predicting no change", "least_change_taken_as_resolved": "26%"}, "refractive index": {"bar": "missed, with an error in a change of 4.1% among films, against a bar of 3.5% and 19% for predicting no change", "least_change_taken_as_resolved": "7%"}, "dielectric constant κ": {"bar": "missed, with an error in a change of 37% (45% among films), against a bar of 15% and 90% for predicting no change", "least_change_taken_as_resolved": "45%"}, "Tauc gap": {"bar": "missed, with an error in a change of 23%, against a bar of 9% and 39% for predicting no change", "least_change_taken_as_resolved": "26%"}, "mean bond length": {"bar": "missed, with an error in a change of 2.7% among films, against a bar of 2% and 22% for predicting no change", "least_change_taken_as_resolved": "4%"}, "mean coordination number": {"bar": "missed, with an error in a change of 13% (15% among films), against a bar of 10% and 69% for predicting no change", "least_change_taken_as_resolved": "17%"}}}, "atoms_in_the_cell": {"Al": 28, "O": 58, "Sr": 16}, "density_g_per_cm3": 3.493, "youngs_modulus_gpa": 72.11, "mean_coordination": 4.977, "mean_bond_length_angstrom": 2.163, "formation_energy_ev_per_atom": -3.241, "bulk_modulus_gpa": 54.649, "shear_modulus_gpa": 28.166, "failures": [], "structure_from_the_learned_potential": {"cubic_cell_side_angstrom": 11.389, "positions_angstrom": {"Al": [[9.895, 6.246, 6.074], [7.339, 2.444, 10.64], [3.098, 9.662, 9.543], [8.598, 5.316, 0.214], [2.135, 4.144, 10.359], [0.687, 9.597, 0.23], [1.661, 5.885, 6.148], [4.366, 5.255, 8.285], [2.89, 4.814, 2.222], [4.062, 2.331, 3.766], [4.875, 1.539, 1.126], [9.97, 9.641, 6.126], [1.202, 3.174, 4.041], [5.886, 3.908, 5.821], [9.33, 7.989, 11.035], [5.848, 9.801, 2.386], [6.44, 9.274, 10.361], [10.771, 0.787, 4.871], [8.833, 3.123, 5.641], [2.082, 0.963, 10.838], [4.283, 10.547, 4.322], [3.033, 3.632, 6.386], [8.441, 8.33, 8.233], [3.116, 8.563, 6.472], [5.443, 8.115, 8.07], [7.268, 11.369, 0.618], [7.187, 7.647, 1.485], [9.979, 4.475, 3.261]], "O": [[0.138, 6.165, 6.906], [4.326, 3.189, 5.28], [2.104, 8.914, 10.774], [5.67, 2.423, 11.236], [10.773, 8.858, 10.722], [7.154, 10.832, 10.347], [9.792, 1.695, 6.056], [7.675, 10.42, 2.033], [9.739, 9.456, 7.873], [8.57, 10.475, 5.466], [4.85, 9.122, 9.454], [2.917, 0.038, 9.532], [3.252, 10.035, 5.608], [4.745, 7.934, 6.5], [10.153, 0.579, 3.24], [10.287, 5.776, 4.352], [4.538, 5.367, 2.176], [8.886, 7.994, 1.319], [3.582, 0.73, 4.096], [7.068, 6.028, 0.798], [6.02, 8.629, 0.562], [8.776, 3.37, 3.891], [5.393, 2.328, 2.663], [5.427, 6.53, 8.834], [7.938, 8.262, 9.956], [9.431, 4.446, 6.628], [3.762, 4.453, 9.704], [9.496, 4.827, 1.615], [2.341, 4.715, 0.59], [9.693, 6.32, 10.653], [1.581, 4.231, 5.448], [6.904, 9.037, 7.743], [5.582, 11.329, 1.257], [3.177, 1.268, 0.801], [9.922, 8.073, 5.331], [8.197, 1.468, 0.488], [2.44, 8.958, 8.034], [11.332, 10.622, 5.599], [0.033, 3.57, 2.852], [3.037, 5.308, 7.12], [6.152, 5.336, 4.893], [6.0, 10.471, 4.205], [0.947, 1.61, 4.746], [0.791, 0.008, 0.236], [2.518, 2.457, 7.485], [5.382, 4.081, 7.508], [2.236, 7.388, 5.515], [0.936, 5.238, 9.702], [6.474, 8.063, 3.011], [8.675, 6.849, 7.35], [0.525, 9.175, 1.936], [8.144, 3.995, 10.601], [4.041, 9.542, 2.873], [7.181, 2.104, 8.938], [2.714, 3.262, 3.116], [1.479, 2.504, 10.237], [1.926, 6.088, 2.903], [7.135, 2.675, 5.871]], "Sr": [[8.071, 0.233, 7.789], [0.542, 7.672, 3.86], [4.632, 2.109, 9.038], [0.486, 7.559, 8.935], [7.606, 0.845, 3.915], [10.459, 1.895, 1.256], [0.148, 3.702, 7.937], [4.339, 6.996, 3.916], [4.68, 6.247, 11.343], [9.639, 9.626, 2.954], [0.321, 5.991, 0.797], [2.02, 11.163, 2.49], [7.667, 4.758, 8.341], [6.699, 4.42, 2.698], [1.923, 0.249, 6.727], [7.141, 8.451, 5.304]]}}, "structure_relaxed_by_dft": {"cubic_cell_side_angstrom": 11.362, "positions_angstrom": {"Al": [[9.876, 6.226, 6.078], [7.353, 2.416, 10.631], [3.078, 9.621, 9.532], [8.59, 5.317, 0.217], [2.137, 4.134, 10.335], [0.689, 9.57, 0.232], [1.672, 5.856, 6.125], [4.382, 5.219, 8.259], [2.887, 4.802, 2.219], [4.079, 2.345, 3.751], [4.854, 1.552, 1.128], [9.952, 9.623, 6.082], [1.205, 3.16, 4.019], [5.904, 3.876, 5.829], [9.296, 7.988, 11.005], [5.802, 9.761, 2.398], [6.389, 9.267, 10.336], [10.762, 0.777, 4.827], [8.815, 3.1, 5.625], [2.069, 0.966, 10.825], [4.261, 10.53, 4.335], [3.021, 3.592, 6.364], [8.417, 8.352, 8.213], [3.093, 8.562, 6.456], [5.427, 8.096, 8.024], [7.209, 11.335, 0.637], [7.149, 7.632, 1.467], [9.974, 4.461, 3.254]], "O": [[0.149, 6.114, 6.898], [4.337, 3.186, 5.276], [2.092, 8.857, 10.759], [5.669, 2.389, 11.19], [10.734, 8.865, 10.69], [7.053, 10.845, 10.331], [9.808, 1.688, 6.035], [7.631, 10.347, 2.018], [9.696, 9.494, 7.828], [8.578, 10.461, 5.373], [4.824, 9.096, 9.409], [2.887, 0.023, 9.52], [3.239, 10.072, 5.654], [4.721, 7.926, 6.459], [10.157, 0.578, 3.19], [10.283, 5.741, 4.367], [4.534, 5.355, 2.196], [8.856, 7.956, 1.314], [3.606, 0.741, 4.047], [7.04, 6.014, 0.761], [5.969, 8.61, 0.556], [8.771, 3.35, 3.874], [5.409, 2.359, 2.647], [5.418, 6.517, 8.801], [7.908, 8.296, 9.933], [9.379, 4.432, 6.619], [3.761, 4.418, 9.67], [9.493, 4.877, 1.628], [2.367, 4.746, 0.575], [9.653, 6.321, 10.596], [1.576, 4.198, 5.436], [6.882, 9.026, 7.685], [5.541, 11.313, 1.314], [3.155, 1.287, 0.814], [9.888, 8.035, 5.333], [8.16, 1.446, 0.546], [2.411, 8.918, 8.026], [11.325, 10.569, 5.523], [0.039, 3.547, 2.822], [3.064, 5.273, 7.08], [6.189, 5.316, 4.919], [5.981, 10.435, 4.208], [0.972, 1.582, 4.704], [0.785, 0.003, 0.243], [2.532, 2.426, 7.487], [5.432, 4.053, 7.518], [2.222, 7.378, 5.508], [0.943, 5.238, 9.676], [6.43, 8.015, 2.998], [8.712, 6.848, 7.39], [0.512, 9.144, 1.933], [8.198, 3.944, 10.625], [4.001, 9.494, 2.911], [7.242, 2.11, 8.916], [2.721, 3.261, 3.11], [1.438, 2.507, 10.238], [1.907, 6.059, 2.912], [7.123, 2.601, 5.831]], "Sr": [[8.007, 0.266, 7.654], [0.536, 7.665, 3.858], [4.663, 2.073, 9.0], [0.439, 7.531, 8.896], [7.578, 0.858, 3.827], [10.441, 1.913, 1.206], [0.121, 3.712, 7.941], [4.317, 6.974, 3.927], [4.632, 6.232, 11.33], [9.616, 9.611, 2.935], [0.334, 6.005, 0.785], [1.935, 11.175, 2.551], [7.687, 4.789, 8.39], [6.709, 4.448, 2.71], [1.854, 0.237, 6.806], [7.14, 8.42, 5.265]]}}, "run_times": ["melt and quench on the learned potential PET-MAD-S 1.6 (with VASP's single points, to correct its pressure), 6 runs (97 to 102 atoms): 9,338 to 9,883 s each on 4 vCPUs (AMD EPYC).", "r²SCAN+rVV10 relaxation in VASP, 6 runs (97 to 102 atoms): 390 to 1,935 s each on 16 vCPUs (AMD EPYC).", "r²SCAN response to a field in VASP, 4 runs (97 to 102 atoms): 804 to 1,548 s each on 16 vCPUs (AMD EPYC, Intel Xeon).", "r²SCAN+rVV10 force constants in VASP, 4 runs (97 to 102 atoms): 595 to 935 s each on 16 vCPUs (AMD EPYC, Intel Xeon).", "r²SCAN+rVV10 elastic constants in VASP, 6 runs (97 to 102 atoms): 807 to 1,334 s each on 16 vCPUs (AMD EPYC).", "HSE06 levels in VASP, 4 runs (97 to 102 atoms): 199 to 220 s each on 16 vCPUs (AMD EPYC, Intel Xeon).", "r²SCAN optical spectrum in VASP, 4 runs (97 to 102 atoms): 664 to 825 s each on 16 vCPUs (AMD EPYC).", "r²SCAN response to a field in VASP (again, by damped steps, as the Born charges had missed their sum rule) (102 atoms): 2,074 s on 16 vCPUs (Intel Xeon)."]}